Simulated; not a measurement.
{"formula": "RbNa2ZrF8", "space_group": "P2/m", "property": "effective masses", "method": {"name": "r²SCAN without spin–orbit coupling or phonons, as the bare bands' conductivity masses, averaged over each edge's carriers at 300 K", "program": "The DFT code and BoltzTraP2 26.3.1"}, "notes": ["A carrier's mass is the harmonic mean over directions.", "The distance to the next band is the least at one k-point, among the states within 0.1 eV of the edge.", "The moments are held in their order, which a real crystal may have lost at 300 K. Another order, even of nearly the same energy, can halve or double a heavy mass.", "Values are capped at 50 mₑ. A heavier mass is only rough, and the interpolation's noise can make it far too light.", "The remaining notes are on the crystal's structure and ground state.", "Where the moments lie on non-metals, the gap in r²SCAN can be far narrower than a hybrid functional's.", "r²SCAN can choose the wrong magnetic order, or give one to a crystal that really has none."], "caution": "Some of these results are doubtful; see the notes after them.", "structure": {"cell": {"a": 5.011, "b": 7.798, "c": 5.082, "beta": 90.29}, "sites": [["Rb", "1a", 0, 0, 0], ["Na", "2l", 0.5, 0.2787, 0.5], ["Zr", "1b", 0, 0.5, 0], ["F", "2m", 0.3088, 0, 0.4636], ["F", "2n", 0.2543, 0.5, 0.3104], ["F", "4o", 0.218, 0.3114, 0.8358]], "relaxed_in": "r²SCAN", "starting_structure": "a calculated one from the Alexandria database"}, "values": {"electron_mass_mₑ": 39, "electron_masses_by_direction_mₑ": {"at 5° from the normal to the ab plane": 18, "at 5° from a": 48, "along b": "over 50"}, "electron_density_of_states_mass_mₑ": 15, "effective_density_of_conduction_states_at_300_K_per_cm3": 1.4e+21, "distance_to_the_next_conduction_band_of_its_spin_eV": 4.86, "hole_mass_mₑ": "over 50", "hole_masses_by_direction_mₑ": {"at 19° from [101]": 30, "at 18° from [10−1]": "over 50", "along b": "over 50"}, "hole_density_of_states_mass_mₑ": 24, "effective_density_of_valence_states_at_300_K_per_cm3": 2.9e+21, "distance_to_the_next_valence_band_of_its_spin_eV": 0.16}, "ground_state": {"method": "r²SCAN", "program": "dft", "energy_above_hull_meV_per_atom": 40, "magnetic_order": "antiferromagnetic"}, "notes_on_the_results": {"notes": ["Electrons: 17.9 mₑ at 5° from the normal to the ab plane, 47.6 at 5° from a and 55000 along b, with a harmonic mean of 39.0. Their density-of-states mass, with all bands and valleys, is 14.8 mₑ. At the edge's own wavevector, the next band of its spin lies 5.02 eV higher. Among the states within 0.1 eV of the edge, that vertical distance falls to about 4.86 eV.", "Holes: 30.4 mₑ at 19° from [101], 260 at 18° from [10−1] and 810 along b, with a harmonic mean of 79. Their density-of-states mass, with all bands and valleys, is 23.6 mₑ. At the edge's own wavevector, the next band of its spin lies 0.20 eV lower. Among the states within 0.1 eV of the edge, that vertical distance falls to about 0.16 eV.", "The gap of these bands, 2.55 eV, is well under HSE06's, 4.53, so their edges may be other states than the real ones, or have other shapes.", "The magnetic cell is twice as large as the crystal's primitive cell. That folds the bands, so the next band can be the same one, brought from another wavevector.", "The remaining notes are on the crystal's structure and ground state.", "The crystal's relaxation began in space group P-1 with 12 atoms in the primitive cell, and ended within 0.03 Å of the higher symmetry of space group P2/m."], "on_the_method": {"known_error": "We have no test on magnets or on bands as narrow as its electrons' and holes', whose masses depend strongly on the functional, and whose real carriers often hop as small polarons."}}, "run_times": {"this_property": ["r²SCAN single point with band energies, 5 runs (24 atoms, 96 k-points, spin-polarised): from 21 s (bands at 40 k-points) to 2.3 min (bands at 320 k-points) on 16 vCPUs, summing to 4.4 min.", "BoltzTraP2, band interpolation and Boltzmann transport (24 atoms, 22 bands, 68 irreducible k-points): 6 s on 4 vCPUs (AMD EPYC).", "Together these used 71 vCPU-minutes."]}}